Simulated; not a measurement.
{"formula": "CsRuS2", "space_group": "C2/m", "property": "electric field gradients and quadrupole couplings", "method": {"name": "r²SCAN+rVV10", "program": "dft", "known_error": "In our tests on 74 crystals, none a known magnet or with a U, 83 quadrupole couplings lay typically 10% from the measured ones, but small ones can be far off, and in four salts with nearly degenerate d orbitals Fe's Mössbauer splittings were mostly 1.6 to 3 times too large."}, "notes": ["The gradients are for atoms at rest. Vzz is the tensor's principal value of largest size. A coupling is the size of eQVzz/h, for the isotope's tabulated quadrupole moment Q (Stone, IAEA, INDC(NDS)-0833, 2021). A site's number counts its element's sites in the structure's order.", "The gradients are those of the magnetic state, whose order, uneven filling of the orbitals or slight distortion can give a site a gradient or an asymmetry that the structure's symmetry forbids. Where it makes a site's atoms differ, the largest is given. An NQR line leaves out the hyperfine field of that order, which would split it.", "The remaining notes are on the crystal's structure and ground state.", "r²SCAN+rVV10 can choose the wrong magnetic order, or give one to a crystal that really has none."], "caution": "The crystal's structure or ground state is in some doubt; see the notes after the results.", "structure": {"cell": {"a": 12.749, "b": 5.409, "c": 7.022, "beta": 115.51}, "sites": [["Cs", "4i", 0.1702, 0, 0.6352], ["Ru", "4g", 0, 0.2501, 0], ["S", "4i", 0.1568, 0, 0.1122], ["S", "4i", 0.4907, 0, 0.7367]], "relaxed_in": "r²SCAN+rVV10", "starting_structure": "a calculated one, made by putting other elements into a structure from the Materials Project or the Crystallography Open Database and relaxing it with the learned potential PET-OMat"}, "values": {"sites": {"Cs": {"Vzz_1e21_V_per_m2": 5.4, "asymmetry": 0.51, "isotope": "133Cs", "quadrupole_coupling_size_MHz": 0.448, "highest_NQR_line_MHz": 0.093}, "Ru": {"Vzz_1e21_V_per_m2": -13.9, "asymmetry": 0.04, "isotope": "101Ru", "quadrupole_coupling_size_MHz": 155, "highest_NQR_line_MHz": 46.4}, "S1": {"Vzz_1e21_V_per_m2": -6.96, "asymmetry": 0.32, "Vzz_axis": "along c", "isotope": "33S", "quadrupole_coupling_size_MHz": 11.7, "highest_NQR_line_MHz": 5.94}, "S2": {"Vzz_1e21_V_per_m2": -5.98, "asymmetry": 0.28, "Vzz_axis": "at 90° to its shortest bond (to Ru)", "isotope": "33S", "quadrupole_coupling_size_MHz": 10.0, "highest_NQR_line_MHz": 5.09}}}, "ground_state": {"method": "r²SCAN+rVV10", "program": "dft", "energy_above_hull_meV_per_atom": 66, "magnetic_order": "antiferromagnetic"}, "notes_on_the_results": {"notes": ["By Löwdin's projections, S1's p orbital along the axis of Vzz holds 1.58 electrons, and the two across it 1.42 each on average; S2's p orbital along the axis of Vzz holds 1.58 electrons, and the two across it 1.42 each on average. These counts move charge from anions to cations, so they compare only between sites with like neighbours, and to about 0.03 electron. In our tests an imbalance of under 0.2 electron followed the gradient poorly.", "The remaining notes are on the crystal's structure and ground state.", "The crystal's relaxation began in space group C2/c with 8 atoms in the primitive cell, and didn't keep that symmetry.", "Calculated moments can open a gap as narrow as this crystal's in one that is really a metal, as r²SCAN's do in TaSe₂, though a real gap may also be wider.", "The ground state leaves out spin–orbit coupling, which is strong on Ru, and can change or remove the moments, and with them the order and any gap."]}, "run_times": {"this_property": ["r²SCAN+rVV10 single point with electric field gradients (16 atoms, 112 k-points, spin-polarised): 2.0 min on 16 vCPUs (Intel Xeon).", "r²SCAN+rVV10 single point (16 atoms, 112 k-points, spin-polarised): 2.8 min on 16 vCPUs (Intel Xeon).", "Together these used 76 vCPU-minutes."]}}